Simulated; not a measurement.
{"formula": "BiAsTe3", "space_group": "P2_1/m", "property": "surface energy and band edges", "of": {"face": "(1 0 -2)", "termination": "Te, with BiTe at 2.23 Å, As at 2.85 Å and Te at 3.21 Å beneath it as cut"}, "method": {"name": "r²SCAN+rVV10 on a slab, with HSE06 for the band edges that are marked so", "program": "dft", "known_error": "In our tests on ten faces, ionisation energies were on average 0.4 eV off in HSE06 and 0.8 in r²SCAN, and up to 1.1 and 1.7 too low (MgO), and seven faces' affinities 0.3 and 0.4 eV off on average, and up to 0.9 and 1.2; the surface energy is untested."}, "notes": ["The cut isn't flat, but goes round some atoms.", "The cut breaks 2.9 As–Te (3.11 Å) and 2.9 Bi–Te (3.00 Å) bonds per nm², for the two new faces together.", "The slab is bare and stoichiometric. A learned potential (PET-OMat) chose its cut and starting positions, from which r²SCAN+rVV10 relaxed it, with its middle held. A reconstruction may have been missed.", "The remaining notes are on the crystal's structure and ground state.", "The ground state's two gaps alone don't show whether spin–orbit coupling has inverted the bands.", "Without spin–orbit coupling, the gap in r²SCAN+rVV10 of a compound of Pb, Bi or Po can be far wider than the real one, as it is in PbTe and Bi₂Te₃.", "With spin–orbit coupling a gap in r²SCAN+rVV10 is usually too narrow, unless the bands are inverted, so it needn't be nearer the real one than the gap without."], "caution": "Some of these results are doubtful; see the notes after them.", "values": {"surface_energy_J_per_m2": 0.34, "ionisation_energy_eV": 5.23, "electron_affinity_eV": 4.57, "ionisation_energy_hse06_eV": 5.35, "electron_affinity_hse06_eV": 4.48, "gap_at_face_eV": 0.66, "tensile_surface_stress_averaged_over_directions_N_per_m": 0.3, "outer_atoms_move_out_from_slab_middle_A": {"Te": 0.21}}, "structure": {"cell": {"a": 7.166, "b": 4.177, "c": 11.136, "beta": 99.86}, "sites": [["Bi", "2e", 0.1469, 0.25, 0.1446], ["As", "2e", 0.2701, 0.25, 0.4955], ["Te", "2e", 0.5454, 0.25, 0.3511], ["Te", "2e", 0.7371, 0.25, 0.0292], ["Te", "2e", 0.9538, 0.25, 0.6544]], "relaxed_in": "r²SCAN+rVV10", "starting_structure": "a calculated one from the Alexandria database", "slab": {"atoms": 50, "thickness_A": 23.7, "surface_cell": {"a": 4.18, "b": 16.58, "gamma": 90.0}}}, "ground_state": {"method": "r²SCAN+rVV10", "program": "dft", "energy_above_hull_meV_per_atom": 56, "magnetic_order": "none"}, "notes_on_the_results": {"notes": ["The values leave out spin–orbit coupling, which takes the crystal's gap from 0.66 to 0.28 eV, and can move both band edges. If it inverts the bands, the real face may have states that cross the gap."]}, "run_times": {"this_property": ["The learned potential PET-OMat, first guess at the structure, which DFT may not use (10 atoms): 8 s on 4 vCPUs (Intel Xeon).", "The learned potential PET-OMat, screening and relaxations of candidate slabs, 3 runs (at most 128 atoms): from 64 s (1 face) to 4.9 min (14 faces) on 16 vCPUs (AMD EPYC), summing to 7.1 min.", "r²SCAN+rVV10 relaxation in a fixed cell (20 atoms, 12 k-points, cell with vacuum, 5 steps): 54 s on 4 vCPUs (Intel Xeon 6975P-C).", "r²SCAN+rVV10 relaxation in a fixed cell, 5 runs (12 k-points, cell with vacuum): from 26 s (20 atoms, 9 steps) to 2.6 min (50 atoms, 5 steps) on 16 vCPUs, summing to 5.5 min.", "r²SCAN+rVV10 single point, 9 runs: from 16 s (10 atoms, 105 k-points) to 92 s (30 atoms, 14 k-points, cell with vacuum) on 4 vCPUs (Intel Xeon), summing to 6.2 min.", "r²SCAN+rVV10 single point, 10 runs: from 16 s (30 atoms, 21 k-points, cell with vacuum) to 2.3 min (60 atoms, 35 k-points, cell with vacuum) on 16 vCPUs (Intel Xeon), summing to 9.1 min.", "r²SCAN+rVV10 single point with band energies, 3 runs (bands at 21 k-points, cell with vacuum): from 39 s (30 atoms, 21 k-points) to 2.2 min (50 atoms, 14 k-points) on 16 vCPUs (Intel Xeon), summing to 3.8 min.", "r²SCAN+rVV10 single point with band energies (10 atoms, 70 k-points, bands at 1 k-point): 13 s on 4 vCPUs (Intel Xeon).", "HSE06 single point with band energies (10 atoms, 70 k-points, bands at 9 k-points): 37 s on 32 vCPUs (AMD EPYC).", "HSE06 single point, 3 runs (cell with vacuum): from 74 s to 1.9 min (both of those: 20 atoms, 8 k-points) on 16 vCPUs (Intel Xeon), summing to 4.5 min.", "Together these used 8.8 vCPU-hours.", "These runs were for 5 cuts of its faces together."]}}